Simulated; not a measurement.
{"step": "Ni(tmeda)Cl2* → Ni(tmeda)Cl* + Cl*", "covered_by": "H*, 18 in the cell, or 11.0 a nm²", "abbreviations": {"tmeda": "tetramethylethylenediamine, C6H16N2"}, "face": "NiAl(110)", "about": "Part of a network of reactions for the thermal atomic layer deposition of NiAl on itself. The slab was cut from the crystal at rev-vdW-DF2's lattice (a = 2.881 Å), and is 6.2 Å thick, with its lowest 50% of atoms held and Al and Ni outermost. In rev-vdW-DF2 it had the lowest surface energy of 8 endings of 5 low-index faces that aren't polar, each in its smallest cell, at chemical potentials midway between those of the film's equilibria with its two neighbouring solids. In rev-vdW-DF2's tests of this slab with Cl, CO and an adatom, a finer k-mesh than the energies' moved an energy of adsorption by up to 0.02 eV (1.2%), a wider cell (where the site was the same) by 0.01 eV (1.1%), and more held layers by 0.04 eV (2.9%), where the percentages are of those energies' mean size.", "method": "Plane-wave PAW DFT in our DFT code. rev-vdW-DF2 made the structures and vibrations, from starts that learned potentials proposed, and r²SCAN+rVV10, optB88-vdW and RPBE are single points on those structures. optB88-vdW is close kin to rev-vdW-DF2, so their agreement shows little. RPBE has no dispersion, so it binds large fragments too weakly, to the slab and to each other. A star marks what is adsorbed. Energies are electronic, with no zero-point energy unless they say so. PET-MAD ran with D3 dispersion. The slab is Al56Ni56, with its lowest 56 atoms held, in a cell of 1.64 nm² by 25 Å, with a dipole correction. Its k-mesh is 2×2 shifted for structures and 3×3 for energies, which are extrapolated from a Gaussian smearing of 0.2 eV. Each energy had a search for lower electronic states. rev-vdW-DF2's also tested for a magnet, and the other methods have spin only where it found one. In a bond or a structure the slab's atoms are marked (s) and the layer's (l), and z is from the slab's highest atom under the layer alone. Atoms count as bonded within 1.22 times the sum of their covalent radii plus 0.1 Å, and hollows of different stacking aren't told apart. Wavenumbers are with the slab held still, so by the reduced mass the stretch of a bond to one of its atoms is too low, by up to about half where that atom is much the lighter. The layer is held still too, so the stretch of a heavy atom's bond to one of its light atoms can be several times too low. The layer's copies are spectators, and whatever the equation names is added to them. Every structure has that same count, which stay whole on the slab but are arranged anew, and its energy is taken against the layer alone, as its own search arranged it, which needn't be the lowest way. What is added can squeeze the spectators into the rest of a small cell, which can cost more than on a wide face at this coverage. Only a metal atom that is added, bare or in a complex, may bond to spectators, and not if one of its ligands is their like. Any other bond to one counts as another species, and so as another step. Whether such a layer would form, or last at a process's temperature, isn't tested here. Each reactant and product is at its lowest found, in a cell of its own with the whole layer. But Ni(tmeda)Cl2* was sought by landing the free molecule, so a lower form may lie behind a barrier. A path may pass through such a form, and the values still count from the given one.", "the_layer_alone_in_rev-vdW-DF2": {"copies_by_their_bonds": {"H to 1 Al and 2 Ni": 13, "H to 1 Al and 1 Ni": 3, "H to 2 Al and 1 Ni": 2}}, "search": "The learned potential PET-MAD began 18 scans and 40 guesses with the bonds half made, tried tops in 96 further arrangements of the spectators, and refined the lowest. DFT tried 4 of its lowest paths, and a lower one may exist. Moves between sites, of the spectators too, are taken to be faster than the step.", "known_errors": ["Against 15 barriers of small molecules on Ru, Rh, Ir and NiAl, derived from measurements (three are those of functionals that match molecular beams, one of them RPBE), the mean absolute error was 0.41 eV (46% of the mean size) in rev-vdW-DF2, 0.50 (55%) in r²SCAN+rVV10, 0.35 (39%) in optB88-vdW and 0.16 (18%) in RPBE. On average rev-vdW-DF2 put the 7 from the gas 0.56 eV (77%) too low, the 5 splittings on the surface 0.29 eV (31%) too low and the 3 recombinations 0.28 eV (22%) too high. In rev-vdW-DF2, 29 differences between them of over 0.2 eV (0.87 on average) were 58% off, and 86% had the right sign. So rev-vdW-DF2 missed our pass mark (0.2 eV and 25%, with differences under 50% off and 85% right in sign). RPBE met it. Trends between faces are barely tested. No measured case had a halogen, a precursor or a large ligand, or was on Mo or a silicide.", "In all 26 whole reactions that were checked against tabulated enthalpies (of metal halides, carbonyls and RuO₄), all four methods put the way from the gaseous precursor to the film too far uphill, by a mean 1.6 to 1.9 eV a molecule (47% to 57% of the mean size). Their spread doesn't show this error, and how it's shared among the steps is unknown.", "That check is of clean faces. Among spectators only two values were checked, water's binding among O on Ru and CO's barrier to burning among O on Rh (with 0.44 of a layer, against the measured 0.5), and the mean absolute error was 0.18 eV (20% of the mean size) in rev-vdW-DF2, 0.33 (37%) in r²SCAN+rVV10, 0.18 (21%) in optB88-vdW and 0.27 (30%) in RPBE. These are too few for a pass.", "A lower arrangement may exist. A fragment that is no step's reactant has seldom had such a start.", "Of 161 random states and tops on covered faces, a search twice as long from another seed found one lower by over 0.1 eV for 29 (18%), by 1.12 eV at most, and only a higher one for 25. It found one for 1 of the 2 that had none.", "In 14 random cases with no spin in the narrower cells, VASP's r²SCAN+rVV10 gave the saddles' heights over their two ends within 0.008 eV of this program's on average (1.0% of their mean size), and 0.04 eV at worst."], "outcome": "On the lowest proposed path DFT couldn't converge this step's saddle, so the barrier is only an estimate, which may be too high or too low. The top is no stationary point: DFT relaxed it with its reacting coordinates held where PET-MAD's path was highest, and with springs on any other bond within the adsorbate that was about to part. ", "top_above_the_reactants_eV": {"clean": {"r²SCAN+rVV10": 0.26, "optB88-vdW": 0.25, "RPBE": 0.37}}, "top_above_the_free_molecule_eV": {"clean": {"r²SCAN+rVV10": -1.18, "optB88-vdW": -1.51, "RPBE": 0.29}}, "in_rev-vdW-DF2": {"apart": {"Ni(tmeda)Cl2*": "Cl to 1 Al (×2); Ni to a spectator's H"}, "at_the_top": {"bonds_to_the_slab_Å": {"Cl26–Al(s)": [2.34], "Cl27–Al(s)": [2.34]}, "own_bonds_Å": {"Ni1–N6": 2.26, "C2–N6": 1.47, "N6–C7": 1.48, "N6–C11": 1.48, "C11–C14": 1.51, "Ni1–N17": 2.08, "C14–N17": 1.48, "N17–C18": 1.48, "N17–C22": 1.47, "Ni1–Cl26": 2.35, "Ni1–Cl27": 2.46}, "bader_charge_e": -0.63, "bader_charges_e": {"Ni1": 0.69, "C2": 0.3, "N6": -0.94, "C7": 0.31, "C11": 0.31, "C14": 0.31, "N17": -0.94, "C18": 0.29, "C22": 0.29, "Cl26": -0.74, "Cl27": -0.76}, "work_function_eV": {"the_layer_alone": 4.53, "with_it": 3.35}, "moment_of_the_cell_μB": 1.16, "wavenumbers_cm-1": "47 52 60 68 78 91 116 124 132 133 154 166 178 205 214 220 231 238 247 277 288 297 311 363 397 432 442 460 473 586 764 789 927 941 989 1001 1012 1036 1052 1076 1080 1115 1142 1164 1200 1230 1232 1265 1274 1337 1365 1381 1385 1407 1414 1424 1426 1432 1441 1443 1445 1448 1451 1457 1470 2876 2886 2891 2894 2899 2915 2962 2986 2997 2999 3001 3018 3038 3049 3055 3058", "to_the_nearest_spectators_Å": ["Ni1–H(l) 1.70", "H25–H(l) 2.28", "H5–H(l) 2.32"]}}, "notes": ["Each method takes the free molecule at its own lowest spin, with 0 unpaired electrons in rev-vdW-DF2, but 2 in r²SCAN+rVV10 and 2 in RPBE. On the surface they all began from rev-vdW-DF2's spin, so one that favours another may bind it too weakly, by up to several tenths of an eV.", "Past the top further bonds part, to give Ni(tmeda)* + 2 Cl*, so the path doesn't end at the equation's products.", "The two faces' tops are bound in unlike ways, so their difference includes a change of path."], "doubts": ["The barrier to getting through the layer from the gas has no estimate here, and may be what limits this step."], "run_times": ["a search for a fragment's layers with the learned potential PET-MAD (151 atoms): 2,914 s on 16 vCPUs (AMD EPYC).", "anneals by molecular dynamics, and relaxations with a learned potential, and not DFT (130 atoms): 34 s on one shared H100.", "relaxations with a learned potential, and not DFT (130 atoms): 1 s on one shared H100.", "rev-vdW-DF2 relaxation of a slab in our DFT code, 4 runs (130 atoms): 80 to 413 s each on 16 vCPUs (AMD EPYC, Intel Xeon).", "rev-vdW-DF2 single point on a slab in our DFT code, with a search for lower electronic states, 3 runs (130 atoms): 52 to 1,575 s each on 16 vCPUs (Intel Xeon).", "a search for a fragment's poses with the learned potential PET-MAD (139 atoms): 612 s on 16 vCPUs (AMD EPYC).", "a search for a step's saddles with the learned potential PET-MAD, 2 runs (139 to 157 atoms): 1,663 to 3,760 s each on 16 vCPUs (AMD EPYC).", "a search for a fragment's poses among spectators with the learned potential PET-MAD (157 atoms): 668 s on 16 vCPUs (AMD EPYC).", "rev-vdW-DF2 search for a saddle and its ends in our DFT code, with the learned potential PET-MAD choosing the steps (157 atoms): 28,815 s on 16 vCPUs (Intel Xeon).", "r²SCAN+rVV10 single point on a slab in our DFT code, with a search for lower electronic states (130 atoms): 376 s on 16 vCPUs (Intel Xeon).", "optB88-vdW single point on a slab in our DFT code, with a search for lower electronic states (130 atoms): 109 s on 16 vCPUs (Intel Xeon).", "RPBE single point on a slab in our DFT code, with a search for lower electronic states (130 atoms): 45 s on 16 vCPUs (AMD EPYC).", "rev-vdW-DF2 single point on a slab in our DFT code, with a search for lower electronic states (157 atoms): 268 s on 32 vCPUs (Intel Xeon).", "r²SCAN+rVV10 single point on a slab in our DFT code, with a search for lower electronic states (157 atoms): 576 s on 32 vCPUs (Intel Xeon).", "optB88-vdW single point on a slab in our DFT code, with a search for lower electronic states (157 atoms): 307 s on 32 vCPUs (Intel Xeon).", "RPBE single point on a slab in our DFT code, with a search for lower electronic states (157 atoms): 446 s on 32 vCPUs (Intel Xeon).", "rev-vdW-DF2 force constants of an adsorbate by finite differences in our DFT code, 5 runs (157 atoms): 2,497 to 6,073 s each on 16 vCPUs (Intel Xeon)."]}